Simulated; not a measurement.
{"formula": "C14H10N6", "space_group": "P-1", "property": "band gap under pressure", "method": {"name": "r²SCAN+rVV10, from cells of slightly less and more volume with the shape and atoms relaxed, at 0 K", "program": "dft", "known_error": "In our tests of r²SCAN on nine mostly stiff crystals without moments, the gap's dE/d ln V was on average 1.0 eV from the measured one and its dE/dP 7 meV per GPa, though a soft crystal's error per GPa can be many times that."}, "notes": ["Its molecules, chains or layers are only weakly bound to one another, so the modulus, and any slope per GPa, is rough.", "The remaining notes are on the crystal's structure and ground state.", "In a crystal of molecules, the gap in r²SCAN+rVV10 was typically 35 to 45% narrower than by G₀W₀ in our tests."], "caution": "Some of these results are doubtful; see the notes after them.", "structure": {"cell": {"a": 7.92, "b": 8.294, "c": 10.046, "alpha": 94.03, "beta": 106.6, "gamma": 109.68}, "sites": [["C", "2i", 0.0304, 0.2489, 0.0576], ["C", "2i", 0.1169, 0.4032, 0.8707], ["C", "2i", 0.1367, 0.9924, 0.705], ["C", "2i", 0.1561, 0.39, 0.013], ["C", "2i", 0.162, 0.7741, 0.5295], ["C", "2i", 0.2383, 0.5419, 0.8332], ["C", "2i", 0.2501, 0.9111, 0.6456], ["C", "2i", 0.2701, 0.7021, 0.477], ["C", "2i", 0.3185, 0.5166, 0.111], ["C", "2i", 0.3947, 0.6631, 0.9394], ["C", "2i", 0.4164, 0.2947, 0.5152], ["C", "2i", 0.4442, 0.0964, 0.3411], ["C", "2i", 0.4464, 0.974, 0.7104], ["C", "2i", 0.4677, 0.7687, 0.5412], ["H", "2i", -0.0077, 0.3056, 0.7924], ["H", "2i", 0.0007, 0.9728, 0.6264], ["H", "2i", 0.0085, 0.723, 0.4814], ["H", "2i", 0.2035, 0.5942, 0.3883], ["H", "2i", 0.219, 0.1309, 0.7466], ["H", "2i", 0.2151, 0.5559, 0.7238], ["H", "2i", 0.2919, 0.0471, 0.2898], ["H", "2i", 0.356, 0.5072, 0.2221], ["H", "2i", 0.4931, 0.7744, 0.915], ["H", "2i", 0.4864, 0.9196, 0.1996], ["N", "2i", 0.0538, 0.2285, 0.1915], ["N", "2i", 0.0936, 0.9157, 0.8237], ["N", "2i", 0.1267, 0.879, 0.0332], ["N", "2i", 0.2039, 0.982, 0.9563], ["N", "2i", 0.3182, 0.34, 0.5614], ["N", "2i", 0.4355, 0.6508, 0.0759]], "relaxed_in": "r²SCAN+rVV10", "starting_structure": "a measured one from the Crystallography Open Database"}, "values": {"gap_slope_with_pressure_meV_per_GPa": null, "gap_slope_with_log_volume_eV": null, "least_direct_gap_slope_with_log_volume_eV": 0.51, "hydrostatic_bulk_modulus_GPa": 13.1}, "ground_state": {"method": "r²SCAN+rVV10", "program": "dft", "energy_above_hull_meV_per_atom": 279, "band_gap_eV": 3.41, "magnetic_order": "none"}, "notes_on_the_results": {"notes": ["With 2% less and more volume (steps of 0.02 in ln V), and the shape and atoms relaxed, the pressure changes by +0.29 and −0.23 GPa, which is a bulk modulus of 13.1 GPa. Each 1% of volume changes a by 0.19%, b by 0.55% and c by 0.21%, and the angles too.", "The r²SCAN+rVV10 gap changes by −33 meV when squeezed and by +20 meV when stretched. Those make no single slope, as the top of the valence bands moves to another k-point when stretched. The squeezed side alone gives a dE/d ln V of 1.65 eV and the stretched side 1.00, and neither counts as a result.", "The least direct gap changes by −13 meV when squeezed and by +8 meV when stretched, so its dE/d ln V is 0.51 eV and its dE/dP is −39.0 meV per GPa. The two sides differ, so that slope is rough.", "A slope of under 1 eV in the volume is within the method's error, so even its sign is unsure.", "The remaining notes are on the crystal's structure and ground state.", "Its volume ends 7% smaller than in the measured structure from which it began. The calculation leaves out thermal and zero-point expansion."]}, "run_times": {"this_property": ["r²SCAN+rVV10 relaxation in a fixed cell, 11 runs (60 atoms, 80 k-points): from 42 s (1 step) to 3.6 min (11 steps) on 16 vCPUs, summing to 18 min.", "r²SCAN+rVV10 single point with band energies, 3 runs (60 atoms, 18 k-points): from 25 s (bands at 55 k-points) to 50 s (bands at 67 k-points) on 16 vCPUs (Intel Xeon), summing to 1.7 min.", "Together these used 5.3 vCPU-hours."]}}